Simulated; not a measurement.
{"formula": "Na2P2S6", "space_group": "P2_1/m", "property": "Seebeck coefficient against doping and temperature", "of": {"carriers": "electrons"}, "method": {"name": "Boltzmann equation at a constant relaxation time, on HSE06's bands with spin–orbit coupling, as our own script fitted them to its levels and r²SCAN's", "program": "The DFT code and BoltzTraP2 26.3.1", "known_error": "In our only tests with gaps over 1 eV in r²SCAN, on three oxides and TiCoSb, whose gaps reach 2.2 eV, it fell short of all 14 measured coefficients, typically by a third. Our checks add no k-points between the lines that a note describes, so a value can occasionally be off by several times what they show, above all where many bands cross near an edge, as in a supercell."}, "notes": ["Each mass is that of one parabolic band with as many electrons and the same conductivity or Seebeck coefficient.", "The values without an axis are for grains of all orientations side by side. In so low a symmetry the axes are the conductivity's principal ones, which are found anew at each doping and temperature.", "While one sign of carrier conducts, the coefficient depends on how the relaxation time changes with energy, and not on its length. The second set of values has scattering in proportion to the density of states, which in doped crystals missed measurements by more, nearly always falling short, and sometimes had the wrong sign.", "The highest power factor is sought among the dopings of 10¹⁷ to 10²¹ per cm³ that give the coefficient the carriers' own sign, and leave the Fermi level within 0.5 eV of the gap.", "Doping only moves the Fermi level in the static crystal's bands, which is crude at 10²¹ per cm³. Phonon drag and polarons are left out, and whether the crystal can be so doped or so heated isn't calculated.", "The remaining notes are on the crystal's structure and ground state.", "The gap in r²SCAN is typically 20 to 30% too narrow, by our tests."], "values": {"net_doping_per_cm3": [1e+18, 1e+19, 1e+20, 1e+21], "seebeck_coefficient_microvolt_per_K": {"300 K": [-662, -464, -267, -88], "600 K": [-727, -529, -331, -136], "900 K": [-756, -557, -359, -159]}, "seebeck_coefficient_with_scattering_by_density_of_states_microvolt_per_K": {"300 K": [-626, -428, -233, -71], "600 K": [-709, -511, -314, -131], "900 K": [-749, -551, -353, -160]}, "seebeck_coefficient_by_axis_microvolt_per_K": {"best conducting": {"300 K": [-658, -460, -264, -88], "600 K": [-723, -524, -326, -131], "900 K": [-748, -549, -350, -148]}, "second": {"300 K": [-660, -462, -266, -84], "600 K": [-729, -530, -332, -142], "900 K": [-764, -566, -367, -171]}, "third": {"300 K": [-712, -514, -317, -116], "600 K": [-751, -552, -353, -144], "900 K": [-764, -566, -366, null]}}, "conductivity_over_relaxation_time_1e18_per_ohm_m_s": {"300 K": [0.011, 0.1, 1.0, 8.4], "600 K": [0.0083, 0.083, 0.82, 7.2], "900 K": [0.007, 0.07, 0.69, 6.2]}, "conductivity_over_relaxation_time_by_axis_1e18_per_ohm_m_s": {"best conducting": {"300 K": [0.017, 0.16, 1.6, 13], "600 K": [0.013, 0.13, 1.2, 11], "900 K": [0.01, 0.1, 1.0, 9.0]}, "second": {"300 K": [0.014, 0.14, 1.3, 11], "600 K": [0.011, 0.11, 1.0, 9.2], "900 K": [0.0092, 0.092, 0.91, 8.3]}, "third": {"300 K": [0.0014, 0.014, 0.15, 1.8], "600 K": [0.0015, 0.015, 0.15, 1.5], "900 K": [0.0014, 0.014, 0.14, null]}}, "fermi_level_above_the_conduction_band_bottom_eV": {"300 K": [-0.14, -0.08, -0.02, 0.07], "600 K": [-0.33, -0.22, -0.09, 0.05], "900 K": [-0.54, -0.36, -0.18, 0.02]}, "conductivity_mass_in_electron_masses": {"300 K": [2.7, 2.7, 2.7, 3.3], "600 K": [3.4, 3.4, 3.4, 3.9], "900 K": [4.0, 4.0, 4.1, 4.5]}, "seebeck_mass_in_electron_masses": {"300 K": [3.7, 3.7, 3.6, 3.1], "600 K": [3.1, 3.1, 3.0, 2.7], "900 K": [2.5, 2.5, 2.5, 2.2]}, "highest_power_factor_over_relaxation_time_1e10_W_per_m_K2_s": {"300 K": 9.3, "600 K": 15, "900 K": 16}, "doping_at_that_power_factor_per_cm3": {"300 K": 3e+20, "600 K": 6e+20, "900 K": 7e+20}, "seebeck_coefficient_at_that_power_factor_microvolt_per_K": {"300 K": -170, "600 K": -181, "900 K": -190}, "gap_of_these_bands_eV": 3.15}, "structure": {"cell": {"a": 6.742, "b": 7.89, "c": 9.062, "beta": 91.44}, "sites": [["Na", "4f", 0.1949, 0.0155, 0.3011], ["P", "2e", 0.7155, 0.25, 0.3754], ["P", "2e", 0.8344, 0.25, 0.0688], ["S", "2e", 0.1277, 0.25, 0.0571], ["S", "2e", 0.4578, 0.25, 0.4754], ["S", "2e", 0.6695, 0.25, 0.8871], ["S", "2e", 0.9554, 0.25, 0.5095], ["S", "4f", 0.2639, 0.5529, 0.7836]], "relaxed_in": "r²SCAN", "starting_structure": "a calculated one from the Materials Project"}, "ground_state": {"method": "r²SCAN", "program": "dft", "energy_above_hull_meV_per_atom": 0, "magnetic_order": "none"}, "notes_on_the_results": {"notes": ["The bands are r²SCAN's, corrected by a fit to HSE06's own levels at 35 k-points. Near the edges the fit misses a point that is left out of it by about 3 meV, on average.", "The bands have a gap of 3.15 eV, against a gap of 2.38 eV in r²SCAN with spin–orbit coupling.", "Within 0.3 eV of their bottom, the conduction bands have minima at the zone-boundary point k = (0.5, 0, −0.5) (one valley) and at the zone-boundary point k = (0, 0.5, 0.5) (one valley, 0.12 eV higher). Here k is in the reciprocal axes of the conventional cell. Valleys with a barrier of under 15 meV between them count as one. Where two bands cross, the interpolation can make the crossing look like a valley.", "The sums count the calculated bands' states within 1.2 eV of the band edges, with BoltzTraP2's limit on the Fermi function's argument (fd._FD_XMAX) set to 60. For the second set, our script finds the mean squared velocity at each energy in bins of 0.005 meV, on up to eight randomly shifted k-meshes.", "BoltzTraP2 interpolated the bands from 698 k-points that symmetry leaves distinct, and misses further points near the edges by about 1 meV. The crystal's lattice planes lie up to 9.1 Å apart, so each k-point near a band edge was put on a line of 16 across the zone, at right angles to those planes. As a check, the sums were repeated with lines of half as many, and with a Fourier series that is smoother from one line to the next, each time with other random shifts. That changes the given tables of Seebeck coefficients and conductivities by 5% or less, with a coefficient's size taken as at least 86 μV/K and at most 500. Any that it changes by over 5%, or doesn't give, is null, as is an axis's coefficient wherever its conductivity is. So is any mass or power factor that rests on one, or itself changes by over 10%, or whose best doping isn't settled."]}, "run_times": {"this_property": ["r²SCAN+SOC single point with band energies, 5 runs (20 atoms, 24 k-points): from 13 s (bands at 5 k-points) to 90 s (bands at 68 k-points) on 16 vCPUs (Intel Xeon), summing to 4.2 min.", "Gaussian-process model of a hybrid's correction to the bands, 3 runs: 1 s each on 4 vCPUs (AMD EPYC), summing to 3 s.", "HSE06+SOC single point with band energies, 2 runs (20 atoms, 8 k-points, light settings): 2.9 min (bands at 12 k-points) and 4.7 min (bands at 18 k-points) on 16 vCPUs (Intel Xeon).", "r²SCAN+SOC single point with band energies, 5 runs (20 atoms, 24 k-points): from 2.1 min to 2.8 min (both of those: bands at 113 k-points) on 16 vCPUs (Intel Xeon), summing to 12 min.", "BoltzTraP2, band interpolation and Boltzmann transport, 3 runs (20 atoms, 16 bands): from 14 s to 24 s (both of those: 698 irreducible k-points) on 4 vCPUs (AMD EPYC), summing to 58 s.", "BoltzTraP2, band interpolation and search for valleys (20 atoms, 16 bands, 140 irreducible k-points): 4 s on 4 vCPUs (AMD EPYC).", "Together these used 6.5 vCPU-hours."]}}